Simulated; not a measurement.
{"formula": "Ba2ZnSi2O7", "space_group": "C2/c", "property": "relaxed structure and ground state", "method": {"name": "r²SCAN+D4", "program": "dft", "in_general": "The crystal is relaxed with density functional theory in a plane-wave PAW code, using r²SCAN+D4, with spin. That is r²SCAN, a meta-GGA functional, with the D4 correction for dispersion forces. DFT starts from a learned potential's guess (PET-MAD or PET-OMat) where that lies near the starting structure, and from the starting structure too where the guess goes far. A few collinear magnetic orders are tried wherever a moment survives, and the relaxation keeps the starting symmetry unless such an order lowers it. All this is at 0 K, for perfectly ordered crystals, without zero-point energy, spin–orbit coupling or a Hubbard U. D4 adds an attraction between pairs of atoms, whose strength goes by their elements, their numbers of neighbours and their estimated charges, and a term for triples. For many elements the pairs' strength can change abruptly with the number of neighbours, which put steps of up to 40 meV per atom in the energies of their measured crystals as we scaled the cells. Such steps turned up with Be, Na, Mg, K, Ca, Cr, Mn, Fe, Co, Ni, Rb, Sr, Tc, Ru, Pd, In, Sn, Cs, Ba, Eu, Re, Os, Tl and Pb, though seldom with some of them. Smaller ones, of up to about 7 meV per atom, also turned up with some of the other elements, most often Mo and W."}, "notes": ["The dispersion term of r²SCAN+D4 can change abruptly with an atom's number of neighbours. As we scaled measured crystals' cells, this put steps of up to 10 meV per atom in the energies of some with Ba. We didn't check this crystal or its elements' references for such a step. One could make its cell and energy wrong."], "structure": {"cell": {"a": 8.417, "b": 10.703, "c": 8.428, "beta": 111.2}, "sites": [["Ba", "8f", 0.226, 0.0427, 0.4735], ["Zn", "4e", 0, 0.7413, 0.25], ["Si", "8f", 0.1144, 0.2821, 0.1371], ["O", "4e", 0, 0.3338, 0.25], ["O", "8f", 0.0285, 0.3533, 0.9552], ["O", "8f", 0.1096, 0.1324, 0.1321], ["O", "8f", 0.1983, 0.1567, 0.7641]], "relaxed_in": "r²SCAN+D4", "starting_structure": "a measured one from the Crystallography Open Database", "before_relaxation": {"space_group": "C2/c", "cell": {"a": 8.434, "b": 10.722, "c": 8.436, "beta": 111.3}, "sites": [["Ba", "8f", 0.226, 0.0427, 0.4738], ["Zn", "4e", 0, 0.7414, 0.25], ["Si", "8f", 0.114, 0.2821, 0.137], ["O", "4e", 0, 0.3332, 0.25], ["O", "8f", 0.0284, 0.3528, 0.9561], ["O", "8f", 0.1099, 0.1327, 0.1321], ["O", "8f", 0.1998, 0.1569, 0.7656]]}}, "values": {"volume_Å3_per_atom": 14.75, "density_g_per_cm3": 4.77, "formation_energy_eV_per_atom": -3.035, "band_gap_eV": 4.82, "least_direct_gap_eV": 4.95, "magnetic_order": "none"}, "measured": ["Measured at an unlisted temperature: a = 8.434 Å, b = 10.722 Å, c = 8.436 Å and β = 111.30° (Kaiser and Jeitschko, Zeitschrift für Kristallographie - New Crystal Structures 217, 25, 2002; COD 8100589). The relaxed volume is 0.4% smaller. In the measured cell, the relaxed fractional coordinates put every atom within 0.02 Å of its measured place."], "notes_on_the_results": {"notes": ["Relaxed Ba₂ZnSi₂O₇: space group C2/c, 24 atoms in the primitive cell, 14.75 Å³ per atom, 4.77 g/cm³", "Neighbours: Ba has 8 O at 2.68 to 2.93 Å. Zn has 4 O (2 at 1.94 and 2 at 1.96 Å) [ZnO₄ tetrahedron, angles 100 to 117°]. Si has 4 O (1 at 1.60, 2 at 1.63 and 1 at 1.67 Å) [SiO₄ tetrahedron, angles 103 to 116°]. O1 has 2 Si at 1.67 Å (141° apart) and 2 Ba at 2.93 Å. O2 and O4 have 1 Si at 1.63 Å, 1 Zn at 1.94 to 1.96 Å (Si–O–Zn 117 to 118°) and 2 Ba at 2.73 to 2.83 Å. O3 has 1 Si at 1.60 Å and 3 Ba (1 at 2.68, 1 at 2.81 and 1 at 2.85 Å). The shortest Zn–Si distance is 3.06 Å, Si–Si 3.16 Å, Ba–Si 3.37 Å and Ba–Zn 3.87 Å.", "Formation energy: −3.035 eV per atom, from bcc Ba (space group Im-3m), hcp Zn (space group P6_3/mmc), Si (space group Fd-3m) and O₂ molecules.", "Magnetism: no moments survive from a start with parallel spins.", "Band gap (r²SCAN+D4): 4.82 eV, indirect, from the zone-boundary point k = (0, 1, 0) to Γ. The least direct gap is 4.95 eV, at Γ. Here k is in the reciprocal axes of the conventional cell."]}, "run_times": {"this_calculation": ["The learned potential PET-MAD, first guess at the structure, which DFT may not use (24 atoms): 10 s on 4 vCPUs (Intel Xeon).", "r²SCAN+D4 single point, 2 runs (24 atoms): 9 s (30 k-points, spin-polarised) and 9 s (120 k-points) on 16 vCPUs.", "r²SCAN+D4 relaxation (24 atoms, 30 k-points, 6 steps): 10 s on 16 vCPUs (Intel Xeon).", "r²SCAN+D4 single point with band energies (24 atoms, 30 k-points, bands at 76 k-points): 11 s on 16 vCPUs (AMD EPYC).", "r²SCAN+D4 single point with band energies (24 atoms, 30 k-points, bands at 10 k-points): 11 s on 4 vCPUs (AMD EPYC).", "Together these used 12 vCPU-minutes."]}}